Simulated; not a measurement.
{"material": "Rh₂Ge on InGaAs₂(001)", "family": "semiconductors under one contact", "design": {"semiconductor": "InGaAs2", "face": "(001)", "contact": "Rh2Ge"}, "name": "Rh₂Ge on InGaAs₂(001)", "semiconductor": "InGaAs2", "semiconductor_face": "(001)", "contact": "Rh2Ge", "contact_structure": "Co₂Si type", "contact_space_group": "Pnma", "spin": "none, so any magnetic order is left out", "terminating_element": null, "segregated_element": null, "method": "Periodic cells of alternating semiconductor and contact, each with two interfaces and its own orientation of the contact, which takes the strain. The learned potential PET-MAD chose each cell's endings and arrangement. Our DFT code then relaxed all but the semiconductor's middle in r²SCAN (PAW, 480 eV). A barrier joins r²SCAN's Fermi level to the bulk's HSE06 band edges through the electrostatic potential in that middle, with spin–orbit coupling in the valence edge. It and the interface energy are means of the cell's two interfaces. The interface energy is against the bulk semiconductor and the strained contact, whose strain energy is the learned potential's, at the chemical potentials given, which are in the middle of any range that is left free, and against the pure element for any added atoms. That with no reservoir has each cell at the potentials that favour it least, of those that the two crystals allow with the difference between the two mixed elements held as given. A relaxation has settled once its forces are under 0.12 eV/Å and the next step promises under 0.03 eV, or once they are under 0.35 eV/Å and two steps have gained under 0.03 eV.", "check_against_measurements": {"summary": "The calculated electron barriers were compared with 84 published values, for cleanly laid metals and a few silicides on 16 semiconductors, and their difference between two semiconductors under one contact was 0.42 eV off (root mean square), or 0.38 eV without two partly finished cases. Diamond, SiC, GaN and ZnO were then set aside, as their barriers had been 0.6 to 1.2 eV off in separate checks of changing the contact, and on the other eleven it was 0.30 eV off, against 0.58 eV for predicting none, with barriers that were 0.16 eV too low on average, and nearly 0.4 eV on ZnS, ZnTe and CdTe. The difference between two contacts on one III–V crystal was worse than predicting none, and so was that between two nitrides or other such compounds on Si or Ge. On Ge, counting a later comparison, six of the seven contacts that were calculated under 0.35 eV measure 0.49 to 0.60. The ordered alloys, InAs, GaSb, AlSb, AlP, BP, BAs, BeTe, CdSe, the polar faces of CdS, compound contacts on any of these but Si and Ge, hole barriers, interface energies and the effect of changing the face are unchecked.", "properties": {"electron barrier": {"bar": "missed, with an error in a change of 0.42 eV, against a bar of 0.40 and 1.50 for predicting no change, once two partly finished cases are counted", "least_change_taken_as_resolved": "0.45 eV"}}, "failed": {"a barrier's change between two contacts on one III–V crystal": "an error in a change of 0.22 eV, against a bar of 0.40 and 0.17 for predicting no change", "a barrier's change between two nitrides or other such compounds on Si or Ge": "an error in a change of 0.36 eV, against a bar of 0.40 and 0.26 for predicting no change"}}, "notes": ["with one cell, the barrier is that of the arrangement found, and another search could give a different one", "arsenic's chemical potential is against its layers as r²SCAN relaxed them, which lie much further apart than in grey arsenic", "every interface is clean and at 0 K; the search lets the outer 3 to 4 Å of each crystal mix, which for a reactive metal can take up most or all of the contact, as that may be only 11 Å thick", "the search is short and can miss the lowest arrangement, and the barriers have no image lowering or band bending", "the k-mesh is shifted to leave out the zone's centre, so states at a band's very edge aren't sampled; a negative barrier means that the Fermi level lies in the band, and its size is rough", "VASP supplied the band edges' small steps from the k-mesh to the true extrema, and the spin–orbit shift", "the two mixed elements' chemical potentials differ as the energies of formation of InAs and GaAs do, or as nearly as the contact allows", "InGaAs₂ is an ordered crystal, which stands for the alloy with equal parts"], "caution": "Some of these results are doubtful; see the notes after them.", "electron_barrier_eV": 0.06, "hole_barrier_eV": 0.46, "hse06_band_gap_eV": 0.52, "interface_energy_J_per_m2": 0.83, "interface_energy_with_no_reservoir_J_per_m2": 1.04, "values_are": "means over the cells", "cells_without_a_result": 0, "barrier_standard_error_eV": 0.14, "barrier_standard_error_is": "from the 0.14 eV by which such a contact's cells usually scatter", "chemical_potentials_against_the_elements_eV": {"In": -0.36, "Ga": -0.49, "As": -0.36, "Rh": -0.35, "Ge": -0.7}, "cells": [{"contact_face": "(001)", "contact_strains_percent": [7.0, -2.3], "area_angstrom2": 69.0, "formula": "As36Ga16Ge21In17Rh44", "electron_barrier_eV": 0.06, "hole_barrier_eV": 0.46, "interface_energy_J_per_m2": 0.83, "rough_electron_barriers_at_the_semiconductors_upper_and_lower_faces_from_the_field_in_its_middle_eV": [0.2, -0.07], "k_mesh": [4, 2, 1], "largest_force_eV_per_angstrom": 0.099, "relaxation_settled": true, "thickest_mixed_layer_angstrom": 1.1, "contact_atoms": 65, "contact_atoms_over_3.6_angstrom_from_the_semiconductors": 42, "structure_from_the_learned_potential": {"lattice_angstrom": [[4.154, 4.154, 0.0], [-8.308, 8.308, 0.0], [-2.704, -0.689, 38.601]], "species": ["Rh", "Rh", "Rh", "Ge", "Ge", "Ge", "Rh", "Rh", "Rh", "Rh", "Rh", "Ge", "Ge", "Ge", "Rh", "Rh", "Rh", "As", "Rh", "As", "As", "Rh", "Rh", "In", "As", "In", "In", "In", "As", "As", "As", "Ga", "Ga", "Ga", "Ga", "As", "As", "As", "As", "As", "In", "In", "In", "In", "As", "As", "As", "As", "Ga", "Ga", "Ga", "Ga", "As", "As", "As", "As", "In", "In", "In", "In", "As", "As", "As", "As", "Ga", "Ga", "Ga", "Ga", "As", "As", "As", "As", "In", "In", "In", "In", "As", "As", "As", "As", "Ga", "Ga", "Ga", "As", "Ga", "As", "As", "As", "In", "Rh", "Rh", "Rh", "Ge", "Ge", "Ge", "Rh", "Rh", "Rh", "Rh", "Rh", "Rh", "Ge", "Ge", "Ge", "Rh", "Rh", "Rh", "Rh", "Rh", "Rh", "Ge", "Ge", "Ge", "Rh", "Rh", "Rh", "Rh", "Rh", "Rh", "Ge", "Ge", "Ge", "Rh", "Rh", "Rh", "Rh", "Rh", "Rh", "Ge", "Ge", "Ge", "Rh", "Rh", "Rh"], "cartesian_positions_angstrom": [[-3.428, 6.281, -16.15], [-6.2, 9.027, -16.092], [-0.638, 3.476, -16.006], [1.076, 5.217, -15.645], [-1.689, 7.988, -15.676], [-4.465, 10.744, -15.629], [0.779, 7.731, -15.08], [-1.974, 10.484, -15.109], [3.582, 4.884, -15.018], [-4.156, 8.247, -14.254], [1.503, 2.774, -14.182], [-3.977, 5.798, -13.911], [-6.598, 8.518, -13.785], [-0.985, 3.02, -13.708], [1.39, 5.645, -13.203], [-1.477, 8.273, -13.165], [-4.025, 10.837, -13.05], [-0.9, 6.02, -12.69], [-2.74, 4.399, -12.407], [2.33, 3.67, -12.135], [-3.609, 8.678, -12.022], [0.081, 1.026, -12.148], [-0.064, 3.857, -11.614], [-4.99, 5.523, -11.02], [-2.914, 11.518, -10.904], [2.091, 6.454, -10.536], [-1.909, 5.539, -10.05], [1.708, 1.869, -10.106], [-4.24, 10.528, -8.916], [-4.073, 6.161, -8.64], [0.166, 6.221, -8.676], [0.012, 8.278, -7.251], [-4.109, 8.375, -7.438], [-0.041, -0.02, -7.28], [0.042, 4.187, -7.211], [-0.252, 2.112, -8.487], [-2.092, 8.31, -5.96], [-6.199, 8.315, -6.005], [2.096, 4.136, -5.875], [-2.068, 4.168, -5.894], [-2.077, 6.231, -4.323], [-6.231, 6.231, -4.323], [2.077, 2.077, -4.323], [2.077, 6.231, -4.323], [0.0, 6.231, -2.726], [-4.154, 6.231, -2.726], [-4.154, 10.385, -2.726], [0.0, 2.077, -2.726], [0.0, 8.308, -1.363], [-4.154, 8.308, -1.363], [0.0, 0.0, -1.363], [0.0, 4.154, -1.363], [-2.077, 8.308, 0.0], [-6.231, 8.308, 0.0], [2.077, 4.154, 0.0], [-2.077, 4.154, 0.0], [-2.077, 6.231, 1.597], [-6.231, 6.231, 1.597], [2.077, 2.077, 1.597], [2.077, 6.231, 1.597], [0.0, 6.231, 3.195], [-4.154, 6.231, 3.195], [-4.154, 10.385, 3.195], [0.0, 2.077, 3.195], [0.0, 8.308, 4.557], [-4.154, 8.308, 4.557], [0.0, 0.0, 4.557], [0.0, 4.154, 4.557], [-2.076, 8.273, 5.987], [-6.202, 8.262, 5.882], [2.072, 4.154, 5.875], [-2.114, 4.23, 5.98], [-6.069, 10.362, 7.405], [1.902, 6.229, 7.441], [-6.109, 6.234, 7.538], [-2.241, 6.261, 7.737], [0.009, 1.889, 8.722], [-4.051, 10.438, 9.093], [-0.037, 6.119, 9.22], [-4.31, 6.364, 9.466], [0.135, 3.824, 10.064], [0.068, 0.085, 10.308], [-4.18, 8.567, 10.653], [2.111, 4.13, 11.48], [0.722, 6.406, 11.615], [-6.352, 8.934, 11.821], [-2.605, 6.224, 11.927], [-1.322, 3.5, 12.037], [-5.638, 5.934, 12.123], [-3.34, 8.275, 13.055], [2.077, 2.526, 13.316], [-0.784, 5.47, 13.401], [-3.901, 10.611, 13.9], [1.683, 5.027, 13.932], [-1.078, 7.837, 13.993], [-3.566, 5.506, 14.02], [-6.237, 8.11, 14.065], [-0.742, 2.671, 14.182], [3.564, 4.176, 15.198], [-2.014, 9.71, 15.209], [0.8, 6.954, 15.234], [-4.38, 7.303, 15.474], [1.142, 1.71, 15.513], [-1.676, 4.516, 15.569], [-4.72, 9.746, 16.08], [0.838, 4.223, 16.118], [-1.946, 6.968, 16.112], [-3.97, 4.969, 16.949], [-6.731, 7.726, 16.93], [-1.198, 2.185, 16.976], [-2.29, 9.398, 17.581], [3.234, 3.861, 17.567], [0.475, 6.626, 17.602], [-4.035, 7.654, 17.868], [1.49, 2.121, 17.882], [-1.269, 4.876, 17.926], [-1.402, 7.525, 18.892], [-4.175, 10.29, 18.853], [1.37, 4.747, 18.9], [-3.148, 5.779, 19.215], [-5.913, 8.549, 19.18], [-0.377, 3.004, 19.228], [-5.595, 6.098, 19.763], [-0.065, 0.541, 19.768], [-2.853, 3.3, 19.822], [-3.56, 8.12, 20.675], [1.964, 2.584, 20.689], [-0.794, 5.365, 20.713], [-1.048, 7.834, 21.272], [-3.855, 10.631, 21.214], [1.663, 5.081, 21.286], [-3.462, 5.448, 21.603], [-6.239, 8.238, 21.579], [-0.701, 2.68, 21.613]]}, "structure_relaxed_in_r2scan": {"lattice_angstrom": [[4.154, 4.154, 0.0], [-8.308, 8.308, 0.0], [-2.696, -0.673, 38.627]], "species": ["Rh", "Rh", "Rh", "Ge", "Ge", "Ge", "Rh", "Rh", "Rh", "Rh", "Rh", "Ge", "Ge", "Ge", "Rh", "Rh", "Rh", "As", "Rh", "As", "As", "Rh", "Rh", "In", "As", "In", "In", "In", "As", "As", "As", "Ga", "Ga", "Ga", "Ga", "As", "As", "As", "As", "As", "In", "In", "In", "In", "As", "As", "As", "As", "Ga", "Ga", "Ga", "Ga", "As", "As", "As", "As", "In", "In", "In", "In", "As", "As", "As", "As", "Ga", "Ga", "Ga", "Ga", "As", "As", "As", "As", "In", "In", "In", "In", "As", "As", "As", "As", "Ga", "Ga", "Ga", "As", "Ga", "As", "As", "As", "In", "Rh", "Rh", "Rh", "Ge", "Ge", "Ge", "Rh", "Rh", "Rh", "Rh", "Rh", "Rh", "Ge", "Ge", "Ge", "Rh", "Rh", "Rh", "Rh", "Rh", "Rh", "Ge", "Ge", "Ge", "Rh", "Rh", "Rh", "Rh", "Rh", "Rh", "Ge", "Ge", "Ge", "Rh", "Rh", "Rh", "Rh", "Rh", "Rh", "Ge", "Ge", "Ge", "Rh", "Rh", "Rh"], "cartesian_positions_angstrom": [[-3.45, 6.265, -16.181], [-6.212, 9.019, -16.098], [-0.637, 3.46, -16.024], [1.072, 5.213, -15.668], [-1.701, 7.968, -15.667], [-4.48, 10.74, -15.63], [0.787, 7.733, -15.046], [-1.988, 10.471, -15.117], [3.568, 4.887, -15.058], [-4.134, 8.266, -14.263], [1.503, 2.774, -14.203], [-3.994, 5.814, -13.936], [-6.614, 8.502, -13.802], [-1.027, 3.002, -13.735], [1.385, 5.574, -13.23], [-1.486, 8.255, -13.162], [-4.06, 10.832, -13.058], [-0.874, 6.038, -12.711], [-2.75, 4.49, -12.377], [2.309, 3.625, -12.105], [-3.62, 8.678, -12.005], [0.045, 1.052, -12.171], [-0.12, 3.89, -11.641], [-5.015, 5.597, -11.04], [-2.926, 11.548, -10.897], [2.113, 6.42, -10.557], [-1.92, 5.512, -10.016], [1.72, 1.839, -10.107], [-4.234, 10.51, -8.892], [-4.089, 6.153, -8.628], [0.17, 6.218, -8.671], [0.022, 8.27, -7.242], [-4.099, 8.359, -7.425], [-0.036, -0.012, -7.282], [0.052, 4.185, -7.209], [-0.246, 2.123, -8.469], [-2.086, 8.309, -5.949], [-6.191, 8.315, -5.995], [2.1, 4.142, -5.868], [-2.056, 4.169, -5.887], [-2.077, 6.231, -4.323], [-6.231, 6.231, -4.323], [2.077, 2.077, -4.323], [2.077, 6.231, -4.323], [0.0, 6.231, -2.726], [-4.154, 6.231, -2.726], [-4.154, 10.385, -2.726], [0.0, 2.077, -2.726], [0.0, 8.308, -1.363], [-4.154, 8.308, -1.363], [0.0, 0.0, -1.363], [0.0, 4.154, -1.363], [-2.077, 8.308, 0.0], [-6.231, 8.308, 0.0], [2.077, 4.154, 0.0], [-2.077, 4.154, 0.0], [-2.077, 6.231, 1.597], [-6.231, 6.231, 1.597], [2.077, 2.077, 1.597], [2.077, 6.231, 1.597], [0.0, 6.231, 3.195], [-4.154, 6.231, 3.195], [-4.154, 10.385, 3.195], [0.0, 2.077, 3.195], [0.0, 8.308, 4.557], [-4.154, 8.308, 4.557], [0.0, 0.0, 4.557], [0.0, 4.154, 4.557], [-2.082, 8.268, 5.982], [-6.202, 8.264, 5.867], [2.072, 4.164, 5.868], [-2.115, 4.235, 5.967], [-6.084, 10.365, 7.388], [1.895, 6.239, 7.449], [-6.108, 6.243, 7.538], [-2.247, 6.25, 7.749], [0.014, 1.904, 8.711], [-4.063, 10.458, 9.057], [-0.051, 6.131, 9.224], [-4.32, 6.375, 9.477], [0.156, 3.836, 10.065], [0.101, 0.094, 10.302], [-4.16, 8.592, 10.629], [2.15, 4.15, 11.447], [0.732, 6.446, 11.631], [-6.328, 8.972, 11.785], [-2.559, 6.182, 11.931], [-1.279, 3.474, 12.032], [-5.636, 5.92, 12.158], [-3.34, 8.246, 13.019], [2.049, 2.535, 13.304], [-0.759, 5.464, 13.414], [-3.933, 10.586, 13.873], [1.706, 5.019, 13.924], [-1.082, 7.832, 13.973], [-3.573, 5.507, 14.051], [-6.236, 8.077, 14.029], [-0.771, 2.679, 14.221], [3.56, 4.129, 15.216], [-2.038, 9.7, 15.212], [0.761, 6.924, 15.258], [-4.407, 7.294, 15.501], [1.134, 1.694, 15.496], [-1.702, 4.512, 15.575], [-4.724, 9.727, 16.087], [0.831, 4.214, 16.109], [-1.959, 6.983, 16.117], [-3.961, 4.974, 16.954], [-6.723, 7.738, 16.938], [-1.21, 2.174, 16.985], [-2.279, 9.413, 17.581], [3.234, 3.86, 17.565], [0.48, 6.635, 17.615], [-4.016, 7.667, 17.893], [1.488, 2.116, 17.881], [-1.258, 4.891, 17.932], [-1.402, 7.538, 18.903], [-4.183, 10.283, 18.846], [1.356, 4.727, 18.89], [-3.146, 5.775, 19.228], [-5.924, 8.548, 19.195], [-0.389, 2.994, 19.231], [-5.585, 6.109, 19.764], [-0.071, 0.539, 19.767], [-2.851, 3.316, 19.815], [-3.548, 8.132, 20.68], [1.976, 2.597, 20.688], [-0.767, 5.393, 20.71], [-1.036, 7.843, 21.302], [-3.867, 10.636, 21.22], [1.676, 5.086, 21.281], [-3.437, 5.48, 21.62], [-6.236, 8.248, 21.591], [-0.694, 2.692, 21.611]]}}], "notes_on_the_results": {"notes": ["in cell 1 the two interfaces together are rich in the semiconductor's anions, as the search could choose among a face's endings and add atoms; a real contact with fewer to draw on could have another barrier", "at electron barriers under 0.17 eV the Fermi level is inside r²SCAN's own conduction band, whose electrons may hold the barrier up", "the search could add or remove atoms at the chemical potentials given, as if from a reservoir, and the interface energy includes what that gained; had the two crystals been their only source, with pure elements left over or the alloy's proportions shifted, the same cells would give 1.04 J/m², or less if those elements reacted in turn", "along (001) this ordered alloy is a stack of pure planes, and the search tried only three of each face's four endings, so which parent compound's layer meets the contact, and a surplus of up to a plane, may come from that limit or from only a slight preference", "the calculated gap is 0.2 to 0.4 eV narrower than the measured one"]}, "run_times": ["structure search with the learned potential PET-MAD (134 atoms): 1,020 s on 16 vCPUs (AMD EPYC).", "r²SCAN relaxation in our DFT code (134 atoms): 123 s on 16 vCPUs (AMD EPYC).", "r²SCAN single point in our DFT code (134 atoms): 444 s on 16 vCPUs (AMD EPYC)."]}